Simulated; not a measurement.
{"formula": "CsRbGeSe2S", "space_group": "C2/m", "property": "effective masses", "method": {"name": "r²SCAN+rVV10 without spin–orbit coupling or phonons, as the bare bands' conductivity masses, averaged over each edge's carriers at 300 K", "program": "The DFT code and BoltzTraP2 26.3.1", "known_error": "In our tests against HSE06 with spin–orbit coupling, r²SCAN's mean masses were 8% off for the electrons of 12 semiconductors and 13% off for the holes of nine, which were mostly too light."}, "notes": ["A carrier's mass is the harmonic mean over directions.", "The distance to the next band is the least at one k-point, among the states within 0.1 eV of the edge.", "Coordinates of k are in the reciprocal axes of the conventional cell.", "The remaining notes are on the crystal's structure and ground state.", "The gap in r²SCAN+rVV10 is typically 20 to 30% too narrow, by our tests."], "values": {"electron_mass_mₑ": 1.2, "electron_masses_by_direction_mₑ": {"at 20° from the normal to the ab plane": 0.9, "along b": 0.91, "at 20° from a": 2.6}, "electron_density_of_states_mass_mₑ": 1.2, "effective_density_of_conduction_states_at_300_K_per_cm3": 3.3e+19, "conduction_bottom_at": "zone-boundary point k = (1, 0, −0.5)", "distance_to_the_next_conduction_band_eV": 0.7, "hole_mass_mₑ": 2.3, "hole_masses_by_direction_mₑ": {"along b": 1.2, "at 16° from c": 3.4, "at 16° from the normal to the bc plane": 6.3}, "hole_density_of_states_mass_mₑ": 2.7, "effective_density_of_valence_states_at_300_K_per_cm3": 1.1e+20, "valence_top_at": "zone-boundary point k = (1, 0, 0)", "distance_to_the_next_valence_band_eV": 0.05}, "structure": {"cell": {"a": 13.741, "b": 7.157, "c": 10.031, "beta": 124.98}, "sites": [["Cs", "4i", 0.201, 0, 0.8285], ["Rb", "4i", 0.4209, 0, 0.6331], ["Ge", "4i", 0.124, 0, 0.19], ["Se", "4g", 0, 0.2487, 0], ["Se", "4i", 0.1161, 0, 0.4123], ["S", "4i", 0.2981, 0, 0.2359]], "relaxed_in": "r²SCAN+rVV10", "starting_structure": "a calculated one from the Open Quantum Materials Database"}, "ground_state": {"method": "r²SCAN+rVV10", "program": "dft", "energy_above_hull_meV_per_atom": 0, "magnetic_order": "none"}, "run_times": {"this_property": ["r²SCAN+rVV10 single point with band energies, 5 runs (12 atoms, 30 k-points): from 5 s (bands at 44 k-points) to 51 s (bands at 320 k-points) on 16 vCPUs, summing to 1.8 min.", "BoltzTraP2, band interpolation and Boltzmann transport (12 atoms, 7 bands, 533 irreducible k-points): 7 s on 4 vCPUs (AMD EPYC).", "Together these used 30 vCPU-minutes."]}}